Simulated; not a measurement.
{"formula": "Y2Pd2In", "space_group": "C2/c", "property": "optical response and colour of a metal", "method": {"name": "r²SCAN", "program": "dft", "known_error": "In our tests on 21 metals, its reflectance near 633 nm missed the measured one by 4 percentage points in the median, but by 19 to 28 in copper, TiN and AuAl₂, and in an earlier test by 38 in VN."}, "notes": ["The spectrum is that of independent particles, without local fields or spin–orbit coupling. The free electrons' damping isn't calculated, but taken as 0.1 eV. The transitions between bands are smeared by 0.1 eV, and their lifetimes, which would smooth peaks and dips, are left out.", "A reflectance is a flat surface's at normal incidence, and the colour is that of its mirror reflection in daylight. They and ε are means over polarisations. The film is free-standing and has that mean ε, and the sunlight is AM1.5G. The sphere is far smaller than the wavelength, and a value for a range is a mean over photon energy. The dip is the lowest clear local minimum from 390 to 750 nm, and its place is only rough.", "The lowest plasmon is taken as the first energy at which ε₁ rises through zero with an ε₂ under 2, or under 5 if that zero is sharp. The strongest peak of energy loss can lie far higher. Over 8 eV ε₁ often grazes zero, so the plasmon can be many eV wide, and another zero could have counted. Its energy hasn't been tested against measurement."], "caution": "The crystal's structure or ground state is in some doubt; see the notes after the results.", "structure": {"cell": {"a": 10.058, "b": 5.531, "c": 8.236, "beta": 106.05}, "sites": [["Y", "8f", 0.1495, 0.1633, 0.149], ["Pd", "8f", 0.1333, 0.3605, 0.4989], ["In", "4e", 0, 0.6868, 0.25]], "relaxed_in": "r²SCAN", "starting_structure": "a calculated one from the Alexandria database"}, "values": {"unscreened_plasma_energy_of_free_electrons_eV": 3.19, "least_unscreened_plasma_energy_over_polarisations_eV": 2.58, "polarisation_of_plasmon_and_onset": "in the direction in which the crystal conducts best", "lowest_plasmon_eV": 12.06, "interband_onset_eV": null, "reflectance_percent": {"450 nm": 40, "550 nm": 54, "633 nm": 63, "650 nm": 64}, "permittivity_at_633_nm": {"ε1": -8.2, "ε2": 14}, "dip_in_reflectance": {"wavelength_nm": 400, "reflectance_percent": 34}, "interband_ε2": {"0.5 eV": 73, "0.75 eV": 51, "1 eV": 38, "1.25 eV": 31, "1.5 eV": 24, "2 eV": 13, "3 eV": 6.9, "5 eV": 7.3}, "plasmonic_quality_−ε1/ε2_at_633_nm": 0.57, "colour_CIELAB": {"L*": 79, "a*": 2, "b*": 15, "C*": 15}, "sunlight_absorbed_by_an_opaque_piece_percent": 40, "daylight_through_a_10_nm_film_percent": 37, "width_of_hyperbolic_range_eV": 0.0, "absorption_of_a_small_sphere_in_water_um2_per_um3": {"400 to 700 nm": 26, "700 to 1350 nm": 5.1}, "mean_interband_ε2_from_800_to_2500_nm": 41}, "ground_state": {"method": "r²SCAN", "program": "dft", "energy_above_hull_meV_per_atom": 53, "magnetic_order": "none"}, "notes_on_the_results": {"notes": ["The free electrons' plasma energy is 3.19 eV (3.7 nearly perpendicular to the ab plane, 3.2 along b and 2.6 at 8° from a). The plasmon is given for light polarised in the direction in which the crystal conducts best. That polarisation's ε₁ first rises through zero at 2.63 eV, but with an ε₂ of 5.9 that is too damped to count as a plasmon. The lowest zero that is sharp, or has little loss, is the plasmon at 12.06 eV.", "Up to 8 eV, the mean ε₂ of the transitions between bands has a local peak of 10 at 3.9 eV. For light polarised in the direction in which the crystal conducts best, the ε₂ of the transitions between bands is already over 1 at 0.3 eV, the lowest energy that is looked at, so no onset is given. A clear window, in which it stays under 1 just above the plasmon, is looked for only where the plasmon lies under 5 eV.", "At 633 nm, depending on the polarisation, the reflectance runs from 60 to 66%, a contrast of 5 points by the unrounded values.", "The absorption of a small sphere of it in water has no strong, clear peak between 0.5 and 5 eV, but rises to 69 μm² per μm³ by 5 eV. The sphere's plasmon needs ε₁ near −3.5 and a small ε₂.", "From 2.62 eV to 4.47 eV, ε₁ is negative for one polarisation and positive for another, and that is the widest of several such stretches. But to count as hyperbolic it has to be larger in size than ε₂ in both, and no such range is 0.05 eV wide. Within that stretch it comes nearest at 2.95 eV, where ε is −2.7 + 8.1i along a and 2.2 + 6.4i perpendicular to the ab plane.", "The remaining notes are on the crystal's structure and ground state.", "The crystal lies 53 meV per atom above another structure of this formula, one from the Materials Project in space group P4/mbm."]}, "run_times": {"this_property": ["r²SCAN single point with independent-particle optics (10 atoms, 300 k-points, 175 bands, k·p interpolation between the k-points): 1.9 min on 16 vCPUs (Intel Xeon)."]}}